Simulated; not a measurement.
{"formula": "RhZn15", "space_group": "P-6m2", "property": "optical response and colour of a metal", "method": {"name": "r²SCAN", "program": "dft", "known_error": "In our tests on 21 metals, its reflectance near 633 nm missed the measured one by 4 percentage points in the median, but by 19 to 28 in copper, TiN and AuAl₂, and in an earlier test by 38 in VN."}, "notes": ["The spectrum is that of independent particles, without local fields or spin–orbit coupling. The free electrons' damping isn't calculated, but taken as 0.1 eV. The transitions between bands are smeared by 0.1 eV, and their lifetimes, which would smooth peaks and dips, are left out.", "A reflectance is a flat surface's at normal incidence, and the colour is that of its mirror reflection in daylight. They and ε are means over polarisations. The film is free-standing and has that mean ε, and the sunlight is AM1.5G. The sphere is far smaller than the wavelength, and a value for a range is a mean over photon energy.", "The lowest plasmon is taken as the first energy at which ε₁ rises through zero with an ε₂ under 2, or under 5 if that zero is sharp. The strongest peak of energy loss can lie far higher. Over 8 eV ε₁ often grazes zero, so the plasmon can be many eV wide, and another zero could have counted. Its energy hasn't been tested against measurement."], "values": {"unscreened_plasma_energy_of_free_electrons_eV": 6.31, "polarisation_of_plasmon_and_onset": "none, as they are those of the mean ε", "lowest_plasmon_eV": 13.73, "interband_onset_eV": null, "reflectance_percent": {"450 nm": 69, "550 nm": 65, "633 nm": 65, "650 nm": 66}, "permittivity_at_633_nm": {"ε1": -8.1, "ε2": 31}, "interband_ε2": {"0.5 eV": 138, "0.75 eV": 63, "1 eV": 33, "1.25 eV": 24, "1.5 eV": 27, "2 eV": 30, "3 eV": 21, "5 eV": 3.8}, "plasmonic_quality_−ε1/ε2_at_633_nm": 0.26, "colour_CIELAB": {"L*": 85, "a*": 0, "b*": -3, "C*": 3}, "sunlight_absorbed_by_an_opaque_piece_percent": 28, "daylight_through_a_10_nm_film_percent": 13, "width_of_hyperbolic_range_eV": 0.0, "absorption_of_a_small_sphere_in_water_um2_per_um3": {"400 to 700 nm": 8.9, "700 to 1350 nm": 3.8}, "mean_interband_ε2_from_800_to_2500_nm": 48}, "structure": {"cell": {"a": 5.468, "c": 8.575}, "sites": [["Rh", "1a", 0, 0, 0], ["Zn", "1b", 0, 0, 0.5], ["Zn", "2h", "1/3", "2/3", 0.2558], ["Zn", "3j", 0.4977, 0.5023, 0], ["Zn", "3k", 0.5016, 0.4984, 0.5], ["Zn", "6n", 0.8345, 0.1655, 0.2475]], "relaxed_in": "r²SCAN", "starting_structure": "a calculated one from the Alexandria database"}, "ground_state": {"method": "r²SCAN", "program": "dft", "energy_above_hull_meV_per_atom": 18, "magnetic_order": "none"}, "notes_on_the_results": {"notes": ["With the transitions between bands, the lowest plasmon lies at 13.73 eV, where the mean ε₁ rises through zero and ε₂, with the free electrons' part, is 0.88.", "Up to 8 eV, the mean ε₂ of the transitions between bands has a local peak of 33 at 1.8 eV. It is already over 1 at 0.3 eV, the lowest energy that is looked at, so no onset is given. A clear window, in which it stays under 1 just above the plasmon, is looked for only where the plasmon lies under 5 eV.", "At 633 nm, depending on the polarisation, it reflects 64% across c and 67% along c, a contrast of 3 points.", "The absorption of a small sphere of it in water has no strong, clear peak between 0.5 and 5 eV, but rises to 64 μm² per μm³ by 5 eV. The sphere's plasmon needs ε₁ near −3.5 and a small ε₂."]}, "run_times": {"this_property": ["r²SCAN single point with independent-particle optics (16 atoms, 320 k-points, 174 bands, k·p interpolation between the k-points): 1.8 min on 4 vCPUs (AMD EPYC)."]}}